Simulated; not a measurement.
{"formula": "Co5Ga3Sn2", "space_group": "Cmcm", "property": "relaxed structure and formation energy", "method": {"name": "r²SCAN", "program": "dft", "known_error": "On magnetic metals in our tests, it missed measured formation enthalpies by 0.08 eV per atom and volumes by 2% on average. Its competing phases and elements may have used any of our builds. Put on one zero, their energies agreed within 0.13 meV per atom in nine of ten, but about one magnetic run in fifty ended in another state."}, "notes": ["A learned potential took the relaxation's first steps, and DFT finished it. No distortion of lower symmetry was looked for, except any that an order of spins or orbitals brings, so the crystal may be unstable against one.", "The values with spin–orbit coupling rest on a further run, with no atom moved and the spins started along c. All the others leave it out.", "The hull is built from a list of measured and predicted phases of these elements, in the same method. Most of those were relaxed by a learned potential and then loosely by DFT, which in a few left the potential's cell as it was.", "In our tests the cohesive energies of 22 transition metals missed by 0.4 eV per atom on average, and a compound carries its elements' errors in proportion.", "The states at the Fermi level are averaged over about 0.1 eV.", "A label such as Co1 counts that element's sites, in the structure's order.", "r²SCAN puts the magnetic metals Cr, Fe and Co too low in energy beside many of their compounds, so one that has been made can seem unstable, most of all where that element is among its competing phases. In our tests, the formation energies of CoSb, Co₂P, Zr₂Co, HfCo₂, FeGe, FeSi and Cr₃Si lay about 0.1 to 0.2 eV per atom above measured ones, but those of Pt's alloys with Cr or Fe (CrPt₃, FePt, FePt₃ and Fe₃Pt) lay about as far below. r²SCAN puts grey tin, the reference for Sn, about 0.1 eV per atom too far below white tin, the metal (against the real difference in Mehl et al., arXiv:2010.07168). So a metal's formation energy can be about 0.1 eV too high for each Sn atom, as our fit to measured intermetallics also finds, with a wide scatter. That changes its energy above the hull only where elemental Sn is a competing phase.", "A non-collinear magnetic order, of which none was calculated, may be lower.", "r²SCAN can give a metal moments that are too large, or that the real one lacks, and can choose the wrong order."], "values": {"formation_energy_eV_per_atom": -0.016, "energy_above_hull_meV_per_atom": 97, "cohesive_energy_eV_per_atom": 3.88, "band_gap_eV": 0.0, "states_at_fermi_level_per_eV_per_atom": 0.58, "unenhanced_sommerfeld_coefficient_mJ_per_K2_per_mol_of_atoms": 1.37, "density_g_per_cm3": 8.63, "volume_Å3_per_atom": 14.26, "magnetic_order": "antiferromagnetic", "kind_of_order_is_decided_in_this_method": true, "net_moment_μB_per_formula_unit": 0.0, "formation_energy_with_spin_orbit_eV_per_atom": -0.016, "band_gap_with_spin_orbit_eV": 0.0, "states_at_fermi_level_with_spin_orbit_per_eV_per_atom": 0.58, "dimensions_of_bonding": 3, "is_polar": false, "nearest_neighbours_Å": {"Co–Ga": 2.39, "Co–Co": 2.54, "Co–Sn": 2.56}, "neighbours": {"Co1": "4 Co (2 at 2.54 and 2 at 2.55 Å), 4 Sn (2 at 2.63 and 2 at 2.65 Å) and 2 Ga at 2.67 Å", "Co2": "4 Ga (1 at 2.39, 1 at 2.41 and 2 at 2.64 Å), 4 Co (1 at 2.54, 2 at 2.76 and 1 at 2.83 Å) and 3 Sn (2 at 2.56 and 1 at 2.69 Å)", "Co3": "4 Ga (1 at 2.47, 1 at 2.48 and 2 at 2.51 Å), 5 Co at 2.55 to 2.92 Å and 3 Sn (2 at 2.59 and 1 at 2.70 Å) [distorted anticuboctahedron]", "Ga1": "6 Co (2 at 2.41 and 4 at 2.51 Å), 2 Sn at 2.87 Å and 4 Ga at 2.92 Å", "Ga2": "6 Co at 2.39 to 2.67 Å, 4 Ga (2 at 2.87 and 2 at 2.92 Å) and 1 Sn at 3.05 Å", "Sn1 and Sn2": "8 Co at 2.56 to 2.70 Å, 2 Ga at 2.87 to 3.05 Å and 1 Sn at 3.26 Å"}, "lowest_mixture_of_other_formulas": [{"formula": "CoGa", "space_group": "Pm-3m", "share_of_atoms": 0.6, "formation_energy_eV_per_atom": -0.189, "structure_is_from": "the Materials Project"}, {"formula": "Co", "share_of_atoms": 0.2}, {"formula": "Sn", "share_of_atoms": 0.2}], "energy_above_that_mixture_meV_per_atom": 97}, "structure": {"cell": {"a": 4.165, "b": 12.019, "c": 11.394}, "sites": [["Co", "4c", 0, 0.3366, 0.25], ["Co", "8f", 0, 0.1614, 0.1257], ["Co", "8f", 0, 0.4893, 0.6217], ["Ga", "4a", 0, 0, 0], ["Ga", "8f", 0, 0.3306, 0.016], ["Sn", "4c", 0, 0.6997, 0.25], ["Sn", "4c", 0, 0.9707, 0.25]], "relaxed_in": "r²SCAN", "before_relaxation": {"source": "a guess, made by putting other elements into another crystal's structure, and relaxing or resizing it with learned potentials", "space_group": "Cmcm", "cell": {"a": 4.086, "b": 12.164, "c": 11.273}, "sites": [["Co", "4c", 0, 0.3393, 0.25], ["Co", "8f", 0, 0.1588, 0.1253], ["Co", "8f", 0, 0.477, 0.6213], ["Ga", "4a", 0, 0, 0], ["Ga", "8f", 0, 0.3331, 0.0276], ["Sn", "4c", 0, 0.7101, 0.25], ["Sn", "4c", 0, 0.9674, 0.25]]}}, "notes_on_the_results": {"notes": ["The formation energy is relative to ferromagnetic fcc Co (lower in r²SCAN than its usual form), α-Ga and grey Sn.", "Another structure of this formula, one built by analogy with a form of Ni₅Ga₃Sn₂, in space group Cmcm too, with much the same sites, lies 8 meV per atom above the crystal.", "Against the structure on which the magnetic orders were first compared, the lowest one's relaxation shifts atoms by up to 0.10 Å."]}, "run_times": {"relaxation_and_ground_state": ["The learned potential PET-OMat, first guess at the structure, which DFT may not use (20 atoms): 11 s on 4 vCPUs (AMD EPYC).", "r²SCAN single point (20 atoms, 40 k-points, spin-polarised): 40 s on 4 vCPUs (AMD EPYC).", "r²SCAN single point, 77 runs: from 6 s (20 atoms, 180 k-points, light settings) to 6.0 min (40 atoms, 96 k-points, spin-polarised, light settings) on 16 vCPUs (AMD EPYC), summing to 1.7 h.", "r²SCAN relaxation, 6 runs (spin-polarised): from 67 s (20 atoms, 162 k-points, 6 steps) to 4.4 min (20 atoms, 180 k-points, 12 steps) on 16 vCPUs (AMD EPYC), summing to 13 min.", "r²SCAN single point, 5 runs (20 atoms, 180 k-points, spin-polarised, light settings): 4.5 to 6.4 min each on 32 vCPUs (AMD EPYC), summing to 27 min.", "r²SCAN single point (20 atoms, 180 k-points, spin-polarised, light settings): 3.4 min on 16 vCPUs (AMD EPYC).", "r²SCAN single point with band energies (40 atoms, 162 k-points, bands at 94 k-points, spin-polarised): 2.1 min on 16 vCPUs (AMD EPYC).", "r²SCAN single point with density of states (40 atoms, 32 k-points, 256-point k-mesh for the density of states, spin-polarised): 76 s on 16 vCPUs (AMD EPYC).", "r²SCAN+SOC single point with density of states (40 atoms, 32 k-points, 256-point k-mesh for the density of states): 5.0 min on 16 vCPUs (AMD EPYC).", "Together these used 48 vCPU-hours."]}}